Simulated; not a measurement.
{"formula": "Ti3Ir2Ge3", "space_group": "P-62m", "property": "Mössbauer parameters", "of": {"nucleus": "193Ir"}, "method": {"name": "r²SCAN", "program": "dft", "known_error": "These runs use the DFT code's usual PAW data, as the ground state did."}, "notes": ["The hyperfine field rests on the calculated magnetic order, leaves out its orbital and dipolar parts, which can be as large, and isn't given as a value. It has hardly been tested at this nucleus, and may be several times off.", "Spin–orbit coupling is left out, which can move the gradients at and beside Ir. In our tests it moved some heavy elements' by next to nothing, and Bi's in Bi₂Se₃ by over half.", "The gradients are those of the magnetic state, whose order, uneven filling of the orbitals or slight distortion can give a site a gradient or an asymmetry that the structure's symmetry forbids."], "caution": "The crystal's structure or ground state is in some doubt; see the notes after the results.", "structure": {"cell": {"a": 7.089, "c": 2.917}, "sites": [["Ti", "3f", 0.3448, 0, 0], ["Ir", "2d", "1/3", "2/3", 0.5], ["Ge", "3g", 0.7127, 0, 0.5]], "relaxed_in": "r²SCAN", "starting_structure": "a calculated one from the Alexandria database"}, "values": {"sites": {"Ir": {"isomer_shift_mm_per_s": 0.53, "quadrupole_splitting_mm_per_s": 1.5, "Vzz_1e21_V_per_m2": 9.68, "asymmetry": 0.09, "Vzz_axis": "along c", "contact_hyperfine_field_T": null}}}, "ground_state": {"method": "r²SCAN", "program": "dft", "energy_above_hull_meV_per_atom": 67, "magnetic_order": "ferrimagnetic", "kind_of_order_is_decided_in_this_method": false}, "notes_on_the_results": {"notes": ["The parameters are for atoms at rest. Velocities are for the γ ray of 73 keV. The splitting has the sign of eQVzz, for the ground level's tabulated quadrupole moment Q of +751 mb (Stone, IAEA, INDC(NDS)-0833, 2021).", "At Ir the calculation gives a contact hyperfine field of −4.9 T, counted as positive along the crystal's net spin moment.", "By Löwdin's projections in the DFT code, Ir's d orbitals hold 8.02 electrons, and dxy + dx²−y² − (dxz + dyz)/2 − dz² is +0.07, with z along the axis of Vzz. These counts move charge from anions to cations, so they compare only between sites with like neighbours, and to about 0.03 electron. A positive imbalance makes Vzz more positive, but uneven p orbitals, which aren't counted, often outweigh it.", "The isomer shift is against Ir metal, from the density at the nucleus by a straight line that is fitted to the measured shifts of 7 sites. So few sites make the known error itself unsure, and five of them are complex ions, which we calculated in salts of our own choice.", "The remaining notes are on the crystal's structure and ground state.", "The magnetic order is undecided, since most of the net moment is that of Ti spins, alone or in chains or layers, on which the other spins' couplings largely cancel, and no order was obtained that differs only in that these alternate. DFT often gives a metal weak moments that the real one lacks, so this one's may not be real."]}, "run_times": {"this_property": ["r²SCAN single point with electric field gradients (8 atoms, 3,360 k-points, spin-polarised): 94 s on 16 vCPUs (Intel Xeon).", "r²SCAN single point with electric field gradients on a coarser k-mesh as a check (8 atoms, 1,536 k-points, spin-polarised): 73 s on 16 vCPUs (Intel Xeon).", "r²SCAN single point (8 atoms, 833 k-points, spin-polarised): 57 s on 16 vCPUs (AMD EPYC).", "Together these used 60 vCPU-minutes."]}}